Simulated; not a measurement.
{"formula": "FeB2O4", "space_group": "P-1", "property": "relaxed structure and formation energy", "method": {"name": "r²SCAN+U (U = 2.5 eV on Fe)", "program": "dft", "known_error": "On oxides and halides with a U in our tests, it missed measured formation enthalpies by 0.03 eV per atom and volumes by 1% on average. Its competing phases and elements may have used any of our builds. Put on one zero, their energies agreed within 0.13 meV per atom in nine of ten, but about one magnetic run in fifty ended in another state."}, "notes": ["The hull is built from a list of measured and predicted phases of these elements, in the same method. Most of those were relaxed by a learned potential and then loosely by DFT, which in a few left the potential's cell as it was.", "The energies of the metals with a U, and of O₂, F₂ and Cl₂, each have a shift that is fitted to measured formation enthalpies.", "A label such as B1 counts that element's sites, in the structure's order.", "The formation energy is relative to Fe's fitted energy, α-rhombohedral B and O₂'s fitted energy.", "Its gap is called direct or indirect in the zone of the magnetic cell, which is twice as large as the crystal's primitive cell and folds its bands.", "In our tests on oxides, the gap in r²SCAN with a U missed measured ones by 0.5 eV on average, and was about as often too wide as too narrow.", "r²SCAN+U can choose the wrong magnetic order, or give one to a crystal that really has none."], "caution": "Some of these results are doubtful; see the notes after them.", "structure": {"cell": {"a": 4.434, "b": 5.5, "c": 5.657, "alpha": 120.13, "beta": 89.89, "gamma": 105.55}, "sites": [["Fe", "2i", 0.255, 0.5054, 0.1626], ["B", "2i", 0.121, 0.1231, 0.4184], ["B", "2i", 0.3775, 0.8759, 0.797], ["O", "2i", 0.0215, 0.2059, 0.6975], ["O", "2i", 0.0374, 0.7812, 0.728], ["O", "2i", 0.462, 0.2177, 0.4403], ["O", "2i", 0.4789, 0.7933, -0.0043]], "relaxed_in": "r²SCAN+U (U = 2.5 eV on Fe)", "before_relaxation": {"source": "a calculated one from the Materials Project", "space_group": "P-1", "cell": {"a": 4.428, "b": 5.45, "c": 5.524, "alpha": 118.68, "beta": 91.29, "gamma": 105.58}, "sites": [["Fe", "2i", 0.2257, 0.5, 0.129], ["B", "2i", 0.1308, 0.1314, 0.4213], ["B", "2i", 0.3753, 0.8695, 0.7922], ["O", "2i", 0.023, 0.2011, 0.6971], ["O", "2i", 0.0312, 0.7707, 0.7289], ["O", "2i", 0.4714, 0.2224, 0.449], ["O", "2i", 0.4878, 0.7955, 0.0006]]}}, "values": {"formation_energy_eV_per_atom": -2.335, "energy_above_hull_meV_per_atom": 17, "band_gap_eV": 3.29, "gap_is_direct": false, "least_direct_gap_eV": 3.33, "density_g_per_cm3": 4.14, "volume_Å3_per_atom": 8.11, "magnetic_order": "antiferromagnetic", "kind_of_order_is_decided_in_this_method": true, "net_moment_μB_per_formula_unit": 0.0, "dimensions_of_bonding": 3, "is_polar": false, "nearest_neighbours_Å": {"B–O": 1.44, "Fe–O": 2.1}, "neighbours": {"Fe": "6 O at 2.10 to 2.34 Å and 2 Fe at 2.84 and 2.89 Å [FeO₆ octahedron, uneven bonds, angles 78 to 99°]", "B1 and B2": "4 O at 1.44 to 1.53 Å", "O1 and O4": "2 B at 1.51 to 1.53 Å (87° apart) and 2 Fe at 2.10 to 2.34 Å", "O2 and O3": "2 B at 1.44 to 1.45 Å (122 to 123° apart) and 1 Fe at 2.10 to 2.12 Å"}, "lowest_mixture_of_other_formulas": [{"formula": "Fe4B6O13", "space_group": "I-42m", "share_of_atoms": 0.821, "formation_energy_eV_per_atom": -2.291, "structure_is_by_analogy": true}, {"formula": "B2O3", "space_group": "P3_121", "share_of_atoms": 0.179, "formation_energy_eV_per_atom": -2.632, "structure_is_from": "the Materials Project"}], "energy_above_that_mixture_meV_per_atom": 17}, "notes_on_the_results": {"notes": ["DFT reaches this structure both by itself and after a learned potential has taken the relaxation's first steps. No distortion of lower symmetry was looked for, except any that an order of spins or orbitals brings, so the crystal may be unstable against one.", "Through its 6 O, Fe shares edges with 2 Fe, and corners with 12 B. Through its 4 O, each B shares an edge with 1 B, and corners with 6 Fe and 2 B (B–O–B 122 to 123°).", "Another structure of this formula, one from the Materials Project in space group P2_1/c, lies 6 meV per atom above the crystal.", "Occupations of the d shells' natural orbitals, out of 1 for each spin, with U = 2.5 eV on Fe: Fe, majority 1.00 × 3, 0.99 × 2 and minority 0.99, 0.11, 0.08, 0.03 × 2.", "The electrons with a U may settle in several states, and this is the lowest that a search found in this cell."]}, "run_times": {"relaxation_and_ground_state": ["The learned potential PET-OMat, first guess at the structure, which DFT may not use (14 atoms): 15 s on 4 vCPUs (AMD EPYC).", "r²SCAN+U single point, 13 runs (14 atoms): from 9 s (80 k-points, light settings) to 53 s (80 k-points, spin-polarised) on 4 vCPUs (AMD EPYC), summing to 5.2 min.", "r²SCAN+U single point, 17 runs (28 atoms, spin-polarised): from 7 s (36 k-points, light settings) to 48 s (192 k-points) on 16 vCPUs (AMD EPYC), summing to 3.8 min.", "r²SCAN+U search for the lowest filling of the orbitals, 4 runs (spin-polarised, light settings): from 35 s (28 atoms, 12 k-points) to 2.9 min (14 atoms, 24 k-points) on 4 vCPUs, summing to 6.6 min.", "r²SCAN+U relaxation, 7 runs (spin-polarised): from 9 s (14 atoms, 64 k-points, 2 steps) to 31 s (14 atoms, 378 k-points, 2 steps) on 16 vCPUs (AMD EPYC), summing to 2.6 min.", "r²SCAN+U single point with band energies, 2 runs (28 atoms, 192 k-points, spin-polarised): 32 s (bands at 54 k-points) and 67 s (bands at 190 k-points) on 16 vCPUs (AMD EPYC).", "Together these used 3.0 vCPU-hours."]}}